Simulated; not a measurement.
{"formula": "Fr5CuO2Te", "space_group": "P4/mmm", "property": "electric field gradients and quadrupole couplings", "method": {"name": "r²SCAN+rVV10", "program": "dft", "known_error": "In our tests on 74 crystals, 83 quadrupole couplings of various elements lay typically 10% from the measured ones, and within 25% four times in five, though small ones can be far off."}, "notes": ["The gradients are for atoms at rest. Vzz is the tensor's principal value of largest size. A coupling is the size of eQVzz/h, for the isotope's tabulated quadrupole moment Q (Stone, IAEA, INDC(NDS)-0833, 2021). A site's number counts its element's sites in the structure's order.", "Spin–orbit coupling is left out, which can move the gradients at and beside Te. In our tests it moved some heavy elements' by next to nothing, and Bi's in Bi₂Se₃ by over half.", "We haven't compared a gradient at Fr1 and Fr2 with measurement, so the known error doesn't cover it.", "The remaining notes are on the crystal's structure and ground state.", "Nearly all the compounds of Fr from which the hull is built are copies of like elements' compounds, so a missing competing phase is likelier than usual.", "r²SCAN+rVV10 puts Cu's and Ag's filled d levels too high, so such a compound's gap is typically 0.6 to 1.1 eV too narrow, and can close."], "values": {"sites": {"Fr1": {"Vzz_1e21_V_per_m2": -36.5, "asymmetry": 0.0}, "Fr2": {"Vzz_1e21_V_per_m2": -47.4, "asymmetry": 0.04}, "Cu": {"Vzz_1e21_V_per_m2": -10.8, "asymmetry": 0.0, "Vzz_axis": "along c (towards a neighbouring O)", "isotope": "63Cu", "quadrupole_coupling_size_MHz": 57.6, "highest_NQR_line_MHz": 28.8}, "O": {"Vzz_1e21_V_per_m2": 5.68, "asymmetry": 0.0, "isotope": "17O", "quadrupole_coupling_size_MHz": 3.51, "highest_NQR_line_MHz": 1.05}, "Te": {"Vzz_1e21_V_per_m2": -0.162, "asymmetry": 0.0}}}, "structure": {"cell": {"a": 6.039, "c": 9.607}, "sites": [["Fr", "1a", 0, 0, 0], ["Fr", "4i", 0, 0.5, 0.2762], ["Cu", "1b", 0, 0, 0.5], ["O", "2g", 0, 0, 0.3142], ["Te", "1c", 0.5, 0.5, 0]], "relaxed_in": "r²SCAN+rVV10", "starting_structure": "a guess, made by putting other elements into another crystal's structure, with its cell estimated from like compounds, by learned potentials and a fit to DFT's volumes"}, "ground_state": {"method": "r²SCAN+rVV10", "program": "dft", "energy_above_hull_meV_per_atom": 0, "magnetic_order": "none"}, "notes_on_the_results": {"notes": ["By Löwdin's projections, Cu's d orbitals hold 9.57 electrons, and dxy + dx²−y² − (dxz + dyz)/2 − dz² is +0.39, with z along the axis of Vzz. These counts move charge from anions to cations, so they compare only between sites with like neighbours, and to about 0.03 electron. A positive imbalance makes Vzz more positive, but uneven p orbitals, which aren't counted, often outweigh it."]}, "run_times": {"this_property": ["r²SCAN+rVV10 single point with electric field gradients (9 atoms, 108 k-points): 28 s on 4 vCPUs (AMD EPYC).", "r²SCAN+rVV10 single point (9 atoms, 108 k-points): 34 s on 4 vCPUs (AMD EPYC).", "Together these used 4.1 vCPU-minutes."]}}